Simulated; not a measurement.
{"step": "Mo((CH3)3CNH)((CH3)3CN)(NH3)* → Mo((CH3)3CNH2)((CH3)3CN)(NH2)*", "face": "β-Mo₂N(001)", "about": "Part of a network of reactions for the thermal atomic layer deposition of Mo2N on itself. The slab was cut from the crystal at rev-vdW-DF2's lattice (a = 4.244, c = 7.987 Å), and is 10.3 Å thick, with its lowest 67% of atoms held and Mo and N outermost. In rev-vdW-DF2 it had the lowest surface energy of 12 endings with the film's own formula, of 8 low-index faces that aren't polar, each in its smallest cell. In rev-vdW-DF2's tests of this slab with Cl, CO and an adatom, a finer k-mesh than the energies' moved an energy of adsorption by up to 0.03 eV (1.3%), a wider cell (where the site was the same) by 0.01 eV (0.4%), and more held layers by 0.01 eV (0.6%), where the percentages are of those energies' mean size. In rev-vdW-DF2 3.5% of the bulk crystal's phonon modes are imaginary, down to 125i cm⁻¹, so it may distort, though this slab didn't. By that functional's static energies this ending would take up more N wherever the film is stable, so a lone fragment here binds to a face that would probably be partly covered. Vibrations are taken on a rigid slab, so by the reduced mass the stretch of a bond to one of its N, other than H's, can be a quarter or more too low. The film is taken to be this form of the crystal, though it may grow in another, or be amorphous.", "method": "Plane-wave PAW DFT in our DFT code. rev-vdW-DF2 made the structures and vibrations, from starts that learned potentials proposed, and r²SCAN+rVV10, optB88-vdW and RPBE are single points on those structures. optB88-vdW is close kin to rev-vdW-DF2, so their agreement shows little, and RPBE has no dispersion, so it binds large fragments too weakly. A star marks what is adsorbed. Each fragment is alone in its cell on a clean face, where a film that grows is crowded and rough. Energies are electronic, with no zero-point energy unless they say so. The slab is Mo108N54, with its lowest 108 atoms held, in a cell of 1.62 nm² by 27.5 Å, with a dipole correction. Its k-mesh is 2×2 shifted for structures and 2×2 shifted for energies, which are extrapolated from a Gaussian smearing of 0.2 eV. Each energy had a search for lower electronic states. rev-vdW-DF2's also tested for a magnet, and the other methods have spin only where it found one. Wavenumbers are with the slab held still, so by the reduced mass the stretch of a bond to one of its atoms is too low, by up to about half where that atom is much the lighter. Reactants and products are each at their lowest found, and apart, from runs that aren't among those timed here. Atoms count as bonded within 1.22 times the sum of their covalent radii plus 0.1 Å, and hollows of different stacking aren't told apart.", "search": "The learned potential PET-MAD began 18 scans and 40 guesses with the bonds half made, and refined the lowest, which it also tried at 24 other places. Another learned potential climbed from 32 copies of the lowest tops. DFT tried 4 of the lowest paths, and a lower one may exist. Moves between sites and conformers are taken to be faster than the step. One calculator jumped between all these structures, which is the likely cause of any warning on its trajectory's energy.", "known_errors": ["Against 15 barriers of small molecules on Ru, Rh, Ir and NiAl, derived from measurements (three are those of functionals that match molecular beams, one of them RPBE), the mean absolute error was 0.41 eV (46% of the mean size) in rev-vdW-DF2, 0.50 (55%) in r²SCAN+rVV10, 0.35 (39%) in optB88-vdW and 0.16 (18%) in RPBE. On average rev-vdW-DF2 put the 7 from the gas 0.56 eV (77%) too low, the 5 splittings on the surface 0.29 eV (31%) too low and the 3 recombinations 0.28 eV (22%) too high. In rev-vdW-DF2, 29 differences between them of over 0.2 eV (0.87 on average) were 58% off, and 86% had the right sign. So rev-vdW-DF2 missed our pass mark (0.2 eV and 25%, with differences under 50% off and 85% right in sign). RPBE met it. Trends between faces are barely tested. No measured case had a halogen, a precursor or a large ligand, or was on Mo or a silicide.", "In all 26 whole reactions that were checked against tabulated enthalpies (of metal halides, carbonyls and RuO₄), all four methods put the way from the gaseous precursor to the film too far uphill, by a mean 1.6 to 1.9 eV a molecule (47% to 57% of the mean size). Their spread doesn't show this error, and how it's shared among the steps is unknown.", "A random 162 steps were searched again on PET-MAD alone, about three times as hard and from another seed. In rev-vdW-DF2 its top was over 0.1 eV lower (about 14% of a typical barrier) in 24, and that much higher in 11. Only 10 of the lower ones were converged saddles that lead to the products, and those were at most 0.5 eV lower.", "As a test of the program alone, VASP made r²SCAN+rVV10 single points on the same structures for 1099 steps of smaller fragments without spin. Its barriers differed from our DFT code's by a mean 0.004 eV (0.6% of their mean size), and by at most 0.03."], "outcome": "The top is a saddle that was converged on DFT's forces, with a negative curvature along its mode. DFT relaxations from its two sides gave the structures before and after it. Those could stop at 0.05 eV/Å, so either may be a shelf and no true minimum.", "top_above_the_reactants_eV": {"rev-vdW-DF2": 1.21, "r²SCAN+rVV10": 1.21, "optB88-vdW": 1.24, "RPBE": 1.2, "range": "0.04 eV, 3% of their mean size (0.03 eV without RPBE)"}, "reaction_energy_eV": {"rev-vdW-DF2": -0.02, "r²SCAN+rVV10": -0.03, "optB88-vdW": 0.04, "RPBE": -0.16, "range": "0.20 eV, of values near zero (0.07 eV without RPBE)", "signs": "differ, but only by RPBE's"}, "rates": {"about": "By transition-state theory, at kT/h over the highest in free energy of the top and the two sides, with no tunnelling, diffusion or count of equivalent paths. Where two fragments meet, a constant is per site, and is to be multiplied by both coverages. The adsorbate's atoms vibrate harmonically on a rigid slab, with imaginary modes and those under 50 cm⁻¹ raised to that, which understates the entropy of what is loosely bound.", "°C": [200, 300, 400], "forward": {"rev-vdW-DF2_zero_point_change_to_the_top_eV": -0.16, "rev-vdW-DF2_prefactor_over_the_top_at_300_°C_per_s": "3.1e+12", "log10_rate_constant_per_s": {"rev-vdW-DF2": [1.3, 3.3, 4.7], "r²SCAN+rVV10": [1.3, 3.3, 4.7], "optB88-vdW": [0.9, 3.0, 4.4], "RPBE": [1.4, 3.3, 4.7], "range": [0.5, 0.3, 0.3], "range_without_RPBE": [0.4, 0.3, 0.3]}}, "backward": {"rev-vdW-DF2_zero_point_change_to_the_top_eV": -0.21, "rev-vdW-DF2_prefactor_over_the_top_at_300_°C_per_s": "1.2e+13", "log10_rate_constant_per_s": {"rev-vdW-DF2": [2.2, 4.1, 5.5], "r²SCAN+rVV10": [2.0, 4.0, 5.5], "optB88-vdW": [2.4, 4.3, 5.7], "RPBE": [0.7, 2.9, 4.5], "range": [1.7, 1.4, 1.2], "range_without_RPBE": [0.4, 0.3, 0.2]}}}, "in_rev-vdW-DF2": {"apart": {"Mo((CH3)3CNH)((CH3)3CN)(NH3)*": "Mo to 4 Mo; N to 1 Mo (×2)", "Mo((CH3)3CNH2)((CH3)3CN)(NH2)*": "Mo to 4 Mo; N to 1 Mo (×2)"}, "along_the_path": {"before": {"eV_against_the_top_on_the_structures_mesh": -1.2, "parting_N31–H34_Å": 1.03, "forming_N15–H34_Å": 2.88, "bonded": "Mo to 4 Mo; N to 1 Mo (×2)"}, "top": {"eV_against_the_top_on_the_structures_mesh": 0.0, "parting_N31–H34_Å": 1.38, "forming_N15–H34_Å": 1.26, "bonded": "Mo to 4 Mo; N to 1 Mo (×2)"}, "after": {"eV_against_the_top_on_the_structures_mesh": -0.42, "parting_N31–H34_Å": 2.11, "forming_N15–H34_Å": 1.04, "bonded": "Mo to 4 Mo; N to 1 Mo (×2)"}}, "at_the_top": {"bonds_to_the_slab_Å": {"Mo1–Mo(s)": [2.41, 2.81, 2.84, 3.22], "N15–Mo(s)": [2.33], "N30–Mo(s)": [2.04]}, "own_bonds_Å": {"C2–C6": 1.54, "C6–C7": 1.53, "C6–C11": 1.53, "Mo1–N15": 2.5, "C6–N15": 1.5, "C17–C21": 1.54, "C21–C22": 1.54, "C21–C26": 1.54, "Mo1–N30": 1.9, "C21–N30": 1.47, "Mo1–N31": 2.15, "N15–H34": 1.26}, "bader_charge_e": -0.47, "bader_charges_e": {"Mo1": 0.94, "C2": 0.01, "C6": 0.34, "C7": -0.04, "C11": 0.0, "N15": -1.14, "C17": 0.02, "C21": 0.37, "C22": 0.01, "C26": 0.02, "N30": -1.12, "N31": -1.2}, "work_function_eV": {"clean": 4.16, "with_it": 3.28}, "d_band_centre_of_the_bonded_atoms_when_clean_eV": -0.31, "largest_move_of_a_slab_atom_Å": 0.19, "wavenumbers_cm-1": "1181i 54 57 63 71 78 89 116 133 136 148 165 187 202 214 227 240 247 270 279 288 293 333 336 357 360 373 389 396 465 475 492 500 510 548 588 621 632 719 745 775 864 881 894 896 915 926 933 967 982 987 1010 1015 1133 1149 1163 1187 1192 1197 1294 1296 1303 1325 1347 1351 1369 1393 1404 1416 1422 1426 1426 1433 1441 1442 1446 1449 1460 1485 1567 1592 2756 2764 2880 2913 2925 2934 2940 2964 2968 2983 2991 2998 3000 3005 3009 3016 3017 3018 3107 3381 3477", "structure_Å": "Mo1 0.00 0.00 1.69; C2 -0.53 -3.63 4.25; H3 0.08 -4.47 3.89; H4 0.14 -2.90 4.73; H5 -1.23 -4.02 5.01; C6 -1.31 -2.99 3.08; C7 -2.20 -4.07 2.47; H8 -1.59 -4.85 1.99; H9 -2.95 -3.63 1.77; H10 -2.81 -4.56 3.25; C11 -2.17 -1.83 3.59; H12 -2.67 -1.32 2.75; H13 -2.95 -2.21 4.28; H14 -1.57 -1.10 4.14; N15 -0.31 -2.45 2.10; H16 0.32 -3.23 1.84; C17 0.48 3.64 3.20; H18 0.65 4.24 2.29; H19 1.38 3.04 3.39; H20 0.31 4.33 4.04; C21 -0.74 2.73 2.99; C22 -1.99 3.58 2.71; H23 -1.78 4.26 1.86; H24 -2.22 4.22 3.58; H25 -2.86 2.95 2.49; C26 -1.00 1.91 4.27; H27 -0.12 1.31 4.53; H28 -1.86 1.24 4.13; H29 -1.22 2.58 5.12; N30 -0.45 1.83 1.86; N31 1.26 -0.74 3.26; H32 2.27 -0.71 3.09; H33 1.09 -0.49 4.24; H34 0.54 -1.81 2.79; Mo(s) -2.55 0.03 -0.29; Mo(s) 1.52 0.05 -0.18; Mo(s) -0.52 2.08 -0.17; Mo(s) -0.58 -2.02 -0.17"}}, "notes": ["Past the top further bonds part, to give Mo((CH3)3CN)(NH2)* + (CH3)3CNH2*, so the path doesn't end at the equation's products, and any backward rate follows only from detailed balance."], "doubts": ["Some of these results are doubtful; see the notes after them."], "notes_on_the_results": {"doubts": ["Mo((CH3)3CNH)((CH3)3CN)(NH3)* had the program's warning on its electronic state: density in vacuum.", "The top had the program's warning on its electronic state: density in vacuum."]}, "run_times": ["a search for a fragment's poses with the learned potential PET-MAD (196 atoms): 1,962 s on 16 vCPUs (AMD EPYC).", "a search for a step's saddles with the learned potential PET-MAD (196 atoms): 5,521 s on 16 vCPUs (Intel Xeon).", "rev-vdW-DF2 search for a saddle and its ends in our DFT code, with the learned potential PET-MAD choosing the steps, 2 runs (196 atoms): 2,470 to 4,407 s each on 16 vCPUs (AMD EPYC).", "rev-vdW-DF2 relaxation of a slab in our DFT code (162 atoms): 446 s on 16 vCPUs (Intel Xeon).", "rev-vdW-DF2 single point on a slab in our DFT code, with a search for lower electronic states, 3 runs (162 to 196 atoms): 73 to 1,005 s each on 16 vCPUs (AMD EPYC, Intel Xeon).", "r²SCAN+rVV10 single point on a slab in our DFT code, with a search for lower electronic states, 2 runs (162 to 196 atoms): 229 to 331 s each on 16 vCPUs (AMD EPYC).", "optB88-vdW single point on a slab in our DFT code, with a search for lower electronic states, 2 runs (162 to 196 atoms): 88 to 151 s each on 16 vCPUs (AMD EPYC, Intel Xeon).", "RPBE single point on a slab in our DFT code, with a search for lower electronic states, 2 runs (162 to 196 atoms): 68 to 104 s each on 16 vCPUs (AMD EPYC).", "searches for saddles and their ends with a learned potential, and not DFT (196 atoms): 13 s on one shared H100.", "rev-vdW-DF2 force constants of an adsorbate by finite differences in our DFT code, 6 runs (196 atoms): 2,026 to 5,975 s each on 16 vCPUs (AMD EPYC, Intel Xeon)."]}